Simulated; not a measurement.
{"formula": "SmZn3P3", "space_group": "P6_3/mmc", "property": "infrared spectrum", "method": {"name": "r²SCAN, from the harmonic vibrations at Γ and the Born charges", "program": "our DFT code", "known_error": "In our tests of r²SCAN on 200 measured infrared and Raman lines of 41 crystals, half of the frequencies were within 1.6% and nine in ten within 7%, soft ones worst, but no intensity was compared with a measurement; none of those tests used our PAW files with 4f in the core."}, "notes": ["By symmetry, the optical modes are 2A1g + 2E1g + 4E2g, seen in Raman spectra alone; 4A2u + 4E1u, seen in infrared spectra alone; and 4B1g + 3B2u + 3E2u, seen in neither.", "Only a few kinds of bond are examined in naming a mode's motion, so it may also stretch others.", "The lines are at their harmonic, transverse frequencies, and a negative one is imaginary. Stability away from Γ wasn't calculated. Intensities are areas, averaged over directions and for a mole of the formula as it's written. A relative one has the largest as 100, and is null where symmetry forbids the line. Brackets give the direction of the field that is absorbed. Only the main shares of the kinetic energy are given.", "The remaining notes are on the crystal's structure and ground state.", "Sm is calculated as trivalent, with its 4f electrons held in the core, so their moment and levels are left out. Its PAW file is pslibrary's, regenerated with an added f projector that was set by agreement with VASP.", "Sm's empty 4f level may really lie below the conduction band, and narrow the gap."], "caution": "Some of these results are doubtful; see the notes after them.", "structure": {"cell": {"a": 4.001, "c": 19.919}, "sites": [["Sm", "2a", 0, 0, 0], ["Zn", "2c", "1/3", "2/3", 0.25], ["Zn", "4f", "1/3", "2/3", 0.6296], ["P", "2d", "1/3", "2/3", 0.75], ["P", "4f", "1/3", "2/3", 0.087]], "relaxed_in": "r²SCAN", "starting_structure": "a calculated one from the Materials Project"}, "values": {"infrared_active_lines": 8, "strongest_line_cm-1": null}, "ground_state": {"method": "r²SCAN", "program": "our DFT code", "energy_above_hull_meV_per_atom": 0, "magnetic_order_without_4f_moments": "none"}, "notes_on_the_results": {"notes": ["In r²SCAN the gap is only 0.26 eV, under the 0.3 eV that we ask of an infrared spectrum. So the spectrum's numbers are only as calculated, and none but the number of lines counts as a value.", "The Born charges, as means over directions and each element's atoms, are 4.17 for Sm, 1.98 for Zn and −3.37 for P. A line's dipole needn't follow from the mean Born charges, since their principal values run from 1.60 to 2.65 for Zn and from −4.13 to −2.03 for P.", "The lowest vibration at Γ, at 19i cm⁻¹, is too near zero to tell whether the crystal would distort.", "The remaining notes are on the crystal's structure and ground state.", "In r²SCAN, a gap as narrow as this crystal's is often half the real one, or less."]}, "run_times": {"this_property": ["Our DFT code, r²SCAN DFPT Γ-point phonons, permittivity and Born charges with their ground state (14 atoms, 128 k-points, 1,296-point k-mesh for the field's response in a reduced basis): 7.2 min on 16 vCPUs (AMD EPYC).", "Our DFT code, r²SCAN DFPT Γ-point phonons with their ground state (14 atoms, 432 k-points): 6.3 min on 16 vCPUs (AMD EPYC).", "Together these used 3.6 vCPU-hours."]}}